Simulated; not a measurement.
{"formula": "BaLaAuTe3", "space_group": "Cmcm", "property": "Seebeck coefficient against doping and temperature", "of": {"carriers": "holes"}, "method": {"name": "Boltzmann equation at a constant relaxation time, on r²SCAN's bands with spin–orbit coupling and without rVV10", "program": "The DFT code and BoltzTraP2 26.3.1", "known_error": "In our tests on 18 doped crystals with gaps under 1 eV in r²SCAN, it missed 76 measured coefficients by 24 μV/K in the median, and nine in ten by under 100. Our checks add no k-points between the lines that a note describes, so a value can occasionally be off by several times what they show, above all where many bands cross near an edge, as in a supercell."}, "notes": ["Each mass is that of one parabolic band with as many holes and the same conductivity or Seebeck coefficient. Those are of the holes alone, and count the undoped crystal's own among them.", "The values without an axis are for grains of all orientations side by side.", "While one sign of carrier conducts, the coefficient depends on how the relaxation time changes with energy, and not on its length. The second set of values has scattering in proportion to the density of states, which in doped crystals missed measurements by more, nearly always falling short, and sometimes had the wrong sign.", "Doping only moves the Fermi level in the static crystal's bands, which is crude at 10²¹ per cm³. Phonon drag and polarons are left out, and whether the crystal can be so doped or so heated isn't calculated.", "The remaining notes are on the crystal's structure and ground state.", "Without spin–orbit coupling, a narrow gap in r²SCAN+rVV10 of a compound of Sb, Te, Hg or Tl can be too wide as well as too narrow.", "With spin–orbit coupling a gap in r²SCAN+rVV10 is usually too narrow, so it needn't be nearer the real one than the gap without."], "caution": "Some of these results are doubtful; see the notes after them.", "structure": {"cell": {"a": 4.558, "b": 15.025, "c": 11.762}, "sites": [["Ba", "4c", 0, 0.2461, 0.25], ["La", "4a", 0, 0, 0], ["Au", "4c", 0, 0.5333, 0.25], ["Te", "4c", 0, 0.92, 0.25], ["Te", "8f", 0, 0.3553, 0.5614]], "relaxed_in": "r²SCAN+rVV10", "starting_structure": "a calculated one from the Alexandria database"}, "values": {"net_doping_per_cm3": [1e+18, 1e+19, 1e+20, 1e+21], "seebeck_coefficient_microvolt_per_K": {"300 K": [390, 206, 91, 27], "600 K": [519, 326, 165, 53], "900 K": [557, 400, 219, 78]}, "seebeck_coefficient_with_scattering_by_density_of_states_microvolt_per_K": {"300 K": [320, 136, 25, 4], "600 K": [425, 231, 76, 9], "900 K": [475, 299, 124, 17]}, "seebeck_coefficient_by_axis_microvolt_per_K": {"a": {"300 K": [381, 194, 72, 34], "600 K": [498, 305, 148, 63], "900 K": [531, 385, 210, 89]}, "b": {"300 K": [403, 221, 106, 24], "600 K": [539, 345, 177, 48], "900 K": [572, 411, 225, 72]}, "c": {"300 K": [404, 222, 108, 20], "600 K": [542, 349, 181, 42], "900 K": [585, 414, 227, 66]}}, "conductivity_over_relaxation_time_1e18_per_ohm_m_s": {"300 K": [0.061, 0.57, 4.2, 27], "600 K": [0.046, 0.45, 3.9, 26], "900 K": [0.04, 0.38, 3.5, 24]}, "conductivity_over_relaxation_time_by_axis_1e18_per_ohm_m_s": {"a": {"300 K": [0.11, 0.98, 6.0, 34], "600 K": [0.071, 0.68, 5.3, 33], "900 K": [0.057, 0.52, 4.6, 31]}, "b": {"300 K": [0.035, 0.33, 3.0, 20], "600 K": [0.03, 0.3, 2.9, 19], "900 K": [0.028, 0.27, 2.6, 18]}, "c": {"300 K": [0.042, 0.4, 3.7, 27], "600 K": [0.038, 0.37, 3.6, 25], "900 K": [0.035, 0.34, 3.2, 22]}}, "undoped_seebeck_coefficient_microvolt_per_K": {"600 K": 121, "900 K": 37}, "undoped_seebeck_coefficient_with_scattering_by_density_of_states_microvolt_per_K": {"600 K": 471, "900 K": 224}, "undoped_seebeck_coefficient_by_axis_microvolt_per_K": {"a": {"600 K": 30, "900 K": -74}, "b": {"600 K": 170, "900 K": 94}, "c": {"600 K": 286, "900 K": 228}}, "undoped_conductivity_over_relaxation_time_1e18_per_ohm_m_s": {"600 K": 0.00028, "900 K": 0.012}, "undoped_conductivity_over_relaxation_time_by_axis_1e18_per_ohm_m_s": {"a": {"600 K": 0.00046, "900 K": 0.02}, "b": {"600 K": 0.00018, "900 K": 0.0083}, "c": {"600 K": 0.0002, "900 K": 0.0091}}, "undoped_carriers_of_each_sign_per_cm3": {"600 K": 3500000000000000.0, "900 K": 1.7e+17}, "fermi_level_below_the_valence_band_top_eV": {"300 K": [-0.05, 0.02, 0.13, 0.38], "600 K": [-0.17, -0.05, 0.1, 0.37], "900 K": [-0.33, -0.15, 0.05, 0.35]}, "conductivity_mass_in_electron_masses": {"300 K": [0.46, 0.49, 0.67, 1.0], "600 K": [0.61, 0.62, 0.72, 1.1], "900 K": [0.74, 0.75, 0.81, 1.2]}, "seebeck_mass_in_electron_masses": {"300 K": [0.45, 0.47, 0.69, 0.89], "600 K": [0.61, 0.63, 0.76, 0.89], "900 K": [0.74, 0.75, 0.81, 0.9]}, "highest_power_factor_over_relaxation_time_1e10_W_per_m_K2_s": {"300 K": 4.0, "600 K": 12, "900 K": 20}, "doping_at_that_power_factor_per_cm3": {"300 K": 2e+20, "600 K": 3e+20, "900 K": 3e+20}, "seebeck_coefficient_at_that_power_factor_microvolt_per_K": {"300 K": 69, "600 K": 117, "900 K": 146}, "with_a_coefficient_of_at_least_100_microvolt_per_K": {"highest_power_factor_over_relaxation_time_1e10_W_per_m_K2_s": {"300 K": 3.2}, "doping_at_that_power_factor_per_cm3": {"300 K": 7e+19}, "seebeck_coefficient_at_that_power_factor_microvolt_per_K": {"300 K": 101}}, "gap_of_these_bands_eV": 0.99}, "ground_state": {"method": "r²SCAN+rVV10", "program": "dft", "energy_above_hull_meV_per_atom": 0, "magnetic_order": "none"}, "notes_on_the_results": {"notes": ["The undoped crystal's own electrons and holes change the coefficient by 10 μV/K or more up to 10¹⁸ per cm³ at 900 K, and the second set's often at heavier doping and lower temperature too. Those values hang on the gap, and on giving electrons and holes the same relaxation time. r²SCAN usually makes a gap too narrow. HSE06 gives these bands a gap of 1.17 eV.", "The bands have a gap of 0.99 eV, against a gap of 1.15 eV without spin–orbit coupling. r²SCAN puts empty f bands too low and filled ones too high, so these results would be unreliable if the narrow f bands of La lay near a band edge, which this calculation doesn't tell.", "Within 0.3 eV of their top, the valence bands have maxima at Γ (one valley) and at Γ (one valley, 0.13 eV lower).", "The sums count the calculated bands' states within 1.2 eV of the band edges, with BoltzTraP2's limit on the Fermi function's argument (fd._FD_XMAX) set to 60. For the second set, our script finds the mean squared velocity at each energy in bins of 0.005 meV, on up to eight randomly shifted k-meshes.", "BoltzTraP2 interpolated the bands from 532 k-points that symmetry leaves distinct, and misses further points near the edges by about 1 meV. The crystal's lattice planes lie up to 11.8 Å apart, so each k-point near a band edge was put on a line of 16 across the zone, at right angles to those planes. As a check, the sums were repeated with lines of half as many, and with a Fourier series that is smoother from one line to the next, each time with other random shifts. That changes the given tables of Seebeck coefficients and conductivities by 1% or less, with a coefficient's size taken as at least 86 μV/K and at most 500.", "The undoped values hang on the gap, and the coefficient above all on the assumption that electrons and holes have the same relaxation time. At 600 K they hold only for a perfect crystal, since a real one's defects can outnumber so few carriers. At 300 K so few carriers cross the gap that they aren't given.", "The highest power factor is sought among the dopings of 10¹⁷ to 10²¹ per cm³ that give the coefficient the carriers' own sign, and leave the Fermi level within 0.5 eV of the gap. At 300 K its coefficient is under 100 μV/K in size, so the carriers' own conduction of heat would leave a poor thermoelectric."]}, "run_times": {"this_property": ["r²SCAN single point, 2 runs (12 atoms): 12 s (24 k-points) and 24 s (96 k-points) on 4 vCPUs (AMD EPYC).", "r²SCAN single point with band energies (12 atoms, 24 k-points, bands at 49 k-points): 12 s on 16 vCPUs (AMD EPYC).", "r²SCAN single point with band energies, 2 runs (12 atoms, 24 k-points): 14 s (bands at 7 k-points) and 20 s (bands at 15 k-points) on 4 vCPUs (AMD EPYC).", "r²SCAN+SOC single point with band energies, 4 runs (12 atoms, 24 k-points): from 11 s (bands at 4 k-points) to 2.1 min (bands at 72 k-points) on 16 vCPUs, summing to 3.4 min.", "r²SCAN+SOC single point with band energies, 2 runs (12 atoms, 24 k-points): 2.4 min (bands at 189 k-points) and 2.5 min (bands at 188 k-points) on 16 vCPUs (Intel Xeon).", "BoltzTraP2, band interpolation and Boltzmann transport, 3 runs (12 atoms, 12 bands): from 24 s to 31 s (both of those: 532 irreducible k-points) on 4 vCPUs (Intel Xeon), summing to 80 s.", "BoltzTraP2, band interpolation and search for valleys (12 atoms, 12 bands, 161 irreducible k-points): 5 s on 4 vCPUs (AMD EPYC).", "Together these used 2.5 vCPU-hours."]}}